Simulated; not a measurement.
{"formula": "Sr3GaN3", "space_group": "P6_3/m", "property": "point defect", "of": {"defect": "Sr vacancy"}, "method": {"name": "r²SCAN supercell at one k-point, searched from several starting structures in PBEsol, corrected for its size, and set against HSE06's band edges", "program": "VASP 6.6.1, with our DFT code for the band edges and the permittivity, and pydefect 0.10.1 for the correction"}, "notes": ["Charges from +4 to −2 were calculated, in a supercell of 84 atoms whose images lie 10.8 Å apart. There, at one mean-value k-point, away from Γ, VASP relaxed 27 defect structures with PBEsol, and then, with r²SCAN, the best at each charge that the defect held. A relaxation stops, often at its first step in the second functional, once it is predicted to gain under 4 meV more in the first or 8 meV in the second, and that gain is counted. One that runs out of steps may have up to 50 meV left. The size correction (after Kumagai and Oba) uses a static permittivity of 13.7 to 14.3 by axis.", "N₂ is taken as no richer than at 1000 K and 1 bar, and all else is at 0 K."], "caution": "Some of these results are doubtful; see the notes after them.", "values": {"host_band_gap_eV": 1.42, "stable_charges": [3, 2, -1, -2], "further_charges_may_be_stable": true, "transition_levels": [{"charges": "+3/+2", "above_valence_band_eV": 0.15, "below_conduction_band_eV": 1.27}, {"charges": "+2/-1", "above_valence_band_eV": 0.97, "below_conduction_band_eV": 0.45}, {"charges": "-1/-2", "above_valence_band_eV": 1.03, "below_conduction_band_eV": 0.4}], "formation_energy_with_fermi_level_at_valence_band_top_eV": {"+3": 2.55, "+2": 2.7, "0": 4.74, "-1": 5.61, "-2": 6.64}, "formation_energy_with_fermi_level_in_mid_gap_eV": 4.12, "growth_for_these_energies": {"favours_the_defect": "most", "chemical_potentials_from_elements_at_0_K_eV": {"Sr": -0.66}, "in_equilibrium_with": ["N₂ gas at 1000 K and 1 bar", "solid SrGa₂ from the Materials Project"]}, "opposite_growth": {"chemical_potentials_from_elements_at_0_K_eV": {"Sr": -0.41}, "in_equilibrium_with": ["solid SrGa₂ from the Materials Project", "solid Sr₂N from the Materials Project"], "adds_to_formation_energy_eV": 0.25}, "unpaired_electrons": {"+3": 1, "+2": 0, "-1": 1, "-2": 0}, "capture_of_a_carrier": {"charge_before": -1, "captures": "hole", "zero_phonon_line_eV": 0.88, "relaxation_energy_eV": 0.57, "mean_phonon_energy_meV": null, "huang_rhys_factor": null, "classical_barrier_to_nonradiative_capture_eV": null, "emission_peak_if_radiative_eV": null, "emission_width_at_300_K_eV": null}}, "structure": {"cell": {"a": 7.57, "c": 5.408}, "sites": [["Sr", "6h", 0.358, 0.0719, 0.25], ["Ga", "2c", "1/3", "2/3", 0.25], ["N", "6h", 0.0956, 0.693, 0.25]], "relaxed_in": "r²SCAN", "starting_structure": "a measured one from the Crystallography Open Database"}, "ground_state": {"method": "r²SCAN", "program": "our DFT code", "energy_above_hull_meV_per_atom": 0, "magnetic_order": "none"}, "notes_on_the_results": {"notes": ["Aligned by the mean electrostatic potential, HSE06's valence-band top lies 0.47 eV below r²SCAN's, and its conduction-band bottom 0.06 eV above r²SCAN's, whose gap is 0.89 eV with the supercell's settings. Unless it is said below, a deep level stays put while those edges move, so its depth changes by that edge's shift.", "The level (+2/−1) takes more than one electron at once, but there the charge +1 lies 0.01 eV higher with its electron self-trapped (and its self-interaction taken out) and 0 lies 0.09 eV higher, so near that a negative U isn't shown.", "At a charge of −2, its 5 nearest N (at first 2.55 to 2.72 Å away) move about 0.15 Å outwards, and its nearest Ga (at first 2.98 Å away) moves about 0.1 Å inwards. At a charge of −1, with one unpaired electron and 70% of the atoms' spin on four N, its 5 nearest N (at first 2.55 to 2.72 Å away) move about 0.2 Å outwards, and its nearest Ga (at first 2.98 Å away) moves about 0.1 Å inwards. At a charge of +2, one N atom nearby moves 2.5 Å, and then has 2 N at 1.29 to 1.35 Å. At a charge of +3, with one unpaired electron and 57% of the atoms' spin on one N and one Ga, one N atom nearby moves 2.5 Å, and then has 2 N at 1.32 Å.", "At a charge of 0 it or the atoms near it can rearrange, but the best such structure that was found misses being stable by 0.09 eV where it comes nearest: one N atom nearby moves 3.0 Å, and then has 1 N at 1.21 Å.", "At a charge of −1 the defect can capture a hole from the valence-band top, which frees 0.88 eV. The atoms then rearrange, by 13.9 amu^½ Å in mass-weighted distance, and give 0.57 eV to phonons, so the emission peaks at 0.31 eV. Of that relaxation, 0.12 eV is the correction for the cell's size, mostly for the ions' polarisation beyond it. The motion and its forces are only those within the cell. An atom moves by 1.5 Å or more, so that distance is too long if a like site lies nearer. By the forces that set off that motion, the phonons' mean energy is 9 meV, and so the Huang–Rhys factor is 67. That makes the band 0.17 eV wide at half its height in the cold, and 0.41 eV at 300 K. The two states' parabolas cross 0.04 eV up, which is the classical barrier to capture without light. Any error in HSE06's gap passes into these energies. This capture is at the level (0/−1), 0.88 eV above the valence-band top and 0.55 eV below the conduction-band bottom. That isn't among the levels above, since the state at a charge of 0 misses being stable by 0.09 eV where it comes nearest. In that state, one N atom nearby moves 3.0 Å, and then has 1 N at 1.21 Å. One pair of parabolas doesn't describe so long a move, so the phonons' energy, the Huang–Rhys factor and the barrier can't be trusted. By these energies so much of what the capture frees goes to phonons that it would hardly give light, so its peak and width are only for information. In our tests in GaN, this method's emission peaks were 0.15 to 0.9 eV too low.", "At a charge of 0 or above, the vacancy's holes can bond the anions around it in many ways. So further starting structures brought those anions together, or moved one towards the empty site. The most promising new structures, if any, were also relaxed in r²SCAN, and count where it finds them clearly lower. A still lower one isn't ruled out. That near the valence-band top, and at so high a charge, (+3/+2) may not lie in the gap at all, given the error of the correction for the cell's size.", "With the Fermi level at the valence-band top, Ga on Sr's site and a distant vacancy of Ga together cost 2.3 eV less, so there this vacancy may turn into such a pair.", "These numbers aren't settled, and are only for information. With the Fermi level at the valence-band top, the formation energy came out at 2.84 eV at a charge of +4.", "With the Fermi level at the valence-band top, the formation energy is 3.68 eV at a charge of +1. By these runs that charge is never stable.", "The level (+3/+2) lies inside r²SCAN's own valence band, and would leave the gap if it moved with that edge to HSE06's. The depth of the level (−1/−2) is nearly all the valence-band top's move to HSE06's and the size correction, so it may in truth be shallow. Only the nearest neighbours are listed, so longer bonds may be left out.", "The remaining notes are on the crystal's structure and ground state.", "At its size, the gap in r²SCAN is typically 20 to 40% too narrow, by our tests, and can be under half the real one."], "on_the_method": {"known_error": "This sort of defect wasn't checked systematically, but donors' levels deeper than 0.1 eV were 0.4 eV from measured ones on average, and anion vacancies' 0.6 eV; formation energies were 0.5 eV off for Schottky and Frenkel pairs, nearly all in halides, and a like calculation of neutral oxygen vacancies was 0.8 eV off."}}, "run_times": {"this_property": ["Our DFT code, r²SCAN single point (14 atoms, 45 k-points): 5 s on 4 vCPUs (Intel Xeon 6975P-C).", "Our DFT code, HSE06 single point with band energies (14 atoms, 80 k-points, bands at 1 k-point): 49 s on 16 vCPUs (AMD EPYC).", "Our DFT code, r²SCAN single point with band energies (14 atoms, 96 k-points, bands at 4 k-points): 10 s on 4 vCPUs (AMD EPYC).", "Our DFT code, r²SCAN DFPT Γ-point phonons, permittivity and Born charges with their ground state (14 atoms, 96 k-points, further k-points of its own for the field's response): 2.0 min on 4 vCPUs (AMD EPYC 9R45).", "pydefect, finite-size charge corrections, 33 runs: 2 to 8 s each on 4 vCPUs (AMD EPYC), summing to 95 s.", "Its runs, timed or not, include those on the perfect crystal, and any on an element, but not those behind its hull of competing phases."]}}